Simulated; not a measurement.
{"formula": "TaVSi4", "space_group": "P2", "property": "Bader charges", "method": {"name": "r²SCAN, with Bader's analysis of the density", "program": "our DFT code", "known_error": "In our tests on over 100 crystals, our DFT code's and VASP's mean charges of an element differed by 0.01 e in the median, and by about 0.3 e at most, in perchlorates, where our DFT code's match a calculation with all the electrons."}, "notes": ["A Bader charge is not an oxidation state: in a salt it's usually smaller, and in an alloy it also counts how the atoms share the space.", "Our own script averages the atoms' charges, and gives any maximum of the density on a bond between two like atoms of a non-metal or metalloid to those atoms.", "Electrons between the atoms, as in an electride, count as an atom's unless the density has a maximum there.", "The values leave out spin–orbit coupling."], "structure": {"cell": {"a": 4.651, "b": 12.892, "c": 4.672, "beta": 119.6}, "sites": [["Ta", "1a", 0, 0, 0], ["Ta", "1a", 0, 0.497, 0], ["Ta", "1c", 0.5, 0.6629, 0], ["V", "1b", 0, 0.33, 0.5], ["V", "1b", 0, 0.8332, 0.5], ["V", "1c", 0.5, 0.1633, 0], ["Si", "2e", 0.1778, 0.668, 0.3446], ["Si", "2e", 0.1807, 0.1676, 0.3482], ["Si", "2e", 0.3354, 0.4926, 0.6545], ["Si", "2e", 0.3369, 0.9993, 0.6615], ["Si", "2e", 0.3435, 0.8325, 0.1849], ["Si", "2e", 0.3449, 0.3265, 0.1769]], "relaxed_in": "r²SCAN", "starting_structure": "a calculated one from the Materials Project"}, "values": {"mean_charges_e": {"Ta": 0.9, "V": 0.93, "Si": -0.46}, "mean_basin_volumes_Å3": {"Ta": 13.6, "V": 10.0, "Si": 14.4}}, "ground_state": {"method": "r²SCAN", "program": "our DFT code", "energy_above_hull_meV_per_atom": 24, "magnetic_order": "none"}, "run_times": {"this_property": ["Our DFT code, r²SCAN single point with Bader charges (18 atoms, 384 k-points): 41 s on 16 vCPUs (AMD EPYC)."]}}